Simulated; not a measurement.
{"material": "amorphous Si₅₃La₃₁Al₁₆ oxide", "family": "silicate glasses and oxynitrides", "design": {"base": "Si", "second": "La", "second_percent": 31, "third": "Al", "third_percent": 16, "fourth": null, "fourth_percent": 0, "nitrogen": 0}, "nominal_atomic_percent": {"Al": 5.79, "La": 11.21, "O": 63.83, "Si": 19.17}, "method": "The learned potential PET-MAD-S 1.6 cooled 6 melts of about 100 atoms (starting temperature 3900 to 4400 K) at 85 to 97 K/ps, with its pressure corrected to DFT's, to 45% of their starting temperature, and then to 300 K in a few ps. r²SCAN+rVV10 then relaxed each glass's atoms and volume at 0 K. Springs kept the hot anions from pairing. So fast a quench leaves more disorder than a real glass has, and the composition may really crystallise or unmix. VASP then calculated the cells in r²SCAN+rVV10 at one k-point, without spin. A cell counts as relaxed if no force is over 0.15 eV/Å. A learned potential proposes how the ions follow a strain or a field, and directions in which it slides are pinned. That can leave one cell's modulus a fifth too high. The moduli are Voigt's averages, an upper bound. Neighbours are counted within 1.32 times the cation's usual distance to its three nearest anions, and their means are over the cations. The mean bond length averages each kind of bond's median. The formation energy is from the elements' crystals and molecules, whose runs had their own cutoff and k-meshes, with no correction. ε∞ and the Born charges are plain r²SCAN's. The spectrum is VASP's r²SCAN+U, with a U of 3 eV on La's 4f shell, in Dudarev's form. It is of independent electrons on a 2×2×2 mesh, with the empty bands raised by HSE06's shift from r²SCAN+U's levels. Tauc's line is fitted where α is 30,000 to 200,000 per cm, and no gap is given where it ends well below the cells' lowest transitions. The index is at 633 nm, from ε∞ in a finite field, with that spectrum's dispersion.", "check_against_measurements": {"summary": "Against measurements on dense films and bulk glasses of oxides and oxynitrides, this method's mean error, and its root-mean-square error in a change, were: density 1% low and 5% (45 cases); Young's modulus 18% low and 21% (29 cases); index 1% high and 3% (34 cases); dielectric constant κ 3% low and 37% (76 cases); Tauc gap 13% low and 23% (31 cases, and 1 with no value). Over amorphous materials of all sorts, they were 1% high and 2% for 50 bond lengths, and 1% high and 13% for 53 coordination numbers. No formation energy or thermal conductivity was compared. Those cases had no U on La, so the Tauc gap and the index with it haven't been compared with measurements.", "properties": {"density": {"bar": "met", "least_change_taken_as_resolved": "12%"}, "Young's modulus": {"bar": "missed, with an error in a change of 21% (23% among films), against a bar of 11% and 64% for predicting no change", "least_change_taken_as_resolved": "26%"}, "refractive index": {"bar": "missed, with an error in a change of 4.1% among films, against a bar of 3.5% and 19% for predicting no change", "least_change_taken_as_resolved": "7%"}, "dielectric constant κ": {"bar": "missed, with an error in a change of 37% (45% among films), against a bar of 15% and 90% for predicting no change", "least_change_taken_as_resolved": "57%"}, "Tauc gap": {"bar": "missed, with an error in a change of 23%, against a bar of 9% and 39% for predicting no change", "least_change_taken_as_resolved": "26%"}, "mean bond length": {"bar": "missed, with an error in a change of 2.7% among films, against a bar of 2% and 22% for predicting no change", "least_change_taken_as_resolved": "4%"}, "mean coordination number": {"bar": "missed, with an error in a change of 13% (15% among films), against a bar of 10% and 69% for predicting no change", "least_change_taken_as_resolved": "17%"}}}, "known_limit": "In the comparison with measurements, five of nine films with much La or Zr had a calculated κ of 1.6 to 1.8 times the measured one, though two of LaLuO₃ had a third too little. So a rise in κ that comes from adding either may not be real.", "density_g_per_cm3": {"mean": 3.925, "standard_error": 0.062, "cells": 6}, "youngs_modulus_gpa": {"mean": 78.763, "standard_error": 3.706, "cells": 6}, "refractive_index": {"mean": 1.723, "standard_error": 0.013, "cells": 4}, "static_dielectric_constant": {"mean": 10.715, "standard_error": 0.56, "cells": 4}, "tauc_gap_ev": {"mean": 6.27, "standard_error": 0.062, "cells": 4}, "mean_coordination": {"mean": 5.069, "standard_error": 0.072, "cells": 6}, "mean_bond_length_angstrom": {"mean": 2.047, "standard_error": 0.015, "cells": 6}, "formation_energy_ev_per_atom": {"mean": -3.289, "standard_error": 0.009, "cells": 6}, "reuss_lower_bound_on_youngs_modulus_gpa": 66.944, "neighbours": {"Al": {"O": {"number": 4.314, "median_distance_angstrom": 1.767}}, "La": {"O": {"number": 7.284, "median_distance_angstrom": 2.524}}, "O": {"Al": {"number": 0.396, "median_distance_angstrom": 1.767}, "La": {"number": 1.281, "median_distance_angstrom": 2.524}, "Si": {"number": 1.197, "median_distance_angstrom": 1.629}}, "Si": {"O": {"number": 4.0, "median_distance_angstrom": 1.629}}}, "spectrum": {"note": "Near and below the gap it includes the defect states that so fast a quench leaves.", "photon_energy_ev": [5.3, 5.8, 6.3, 6.8, 7.3, 7.8, 8.3, 8.8, 9.3], "epsilon_2": [0.0, 0.003, 0.031, 0.167, 0.56, 1.166, 1.88, 2.437, 2.8]}, "notes_on_the_results": {"remarks": ["Cell 3's response to a field is kept, but is doubtful.", "HSE06's highest filled and lowest empty levels at Γ, which may be a defect's, lie 5.73, 5.83, 5.68, 5.78 eV apart in the cells. It puts the six levels on each side of the gap 1.18 eV further apart, on average, than r²SCAN+U does.", "Tauc's line is fitted to the cells' mean r²SCAN+U spectrum of independent electrons, raised by that much, where α is 30,000 to 200,000 cm⁻¹. α first reaches 10,000 cm⁻¹ at 6.50 eV and 100,000 cm⁻¹ at 7.35 eV.", "The cells' own indices are 1.743, 1.684, 1.733, 1.730, and those cells' mean density is 3.962 g/cm³."]}, "run_times": ["melt and quench on the learned potential PET-MAD-S 1.6 (with VASP's single points, to correct its pressure), 6 runs (97 to 102 atoms): 3,463 to 6,488 s each on 4 vCPUs (AMD EPYC, Intel Xeon).", "r²SCAN+rVV10 relaxation in VASP, 6 runs (97 to 102 atoms): 310 to 800 s each on 16 vCPUs (AMD EPYC, Intel Xeon).", "r²SCAN response to a field in VASP, 4 runs (97 to 102 atoms): 1,898 to 2,755 s each on 16 vCPUs (AMD EPYC).", "r²SCAN+rVV10 force constants in VASP, 4 runs (97 to 102 atoms): 748 to 3,072 s each on 16 vCPUs (AMD EPYC).", "r²SCAN+rVV10 elastic constants in VASP, 6 runs (97 to 102 atoms): 882 to 1,402 s each on 16 vCPUs (AMD EPYC, Intel Xeon).", "HSE06 levels in VASP, 4 runs (97 to 102 atoms): 258 to 452 s each on 16 vCPUs (AMD EPYC).", "a step in VASP, with no result: 6,553 s on 16 vCPUs (AMD EPYC).", "r²SCAN+U levels in VASP, 4 runs (97 to 102 atoms): 159 to 345 s each on 4 vCPUs (AMD EPYC).", "r²SCAN+U optical spectrum in VASP, 4 runs (97 to 102 atoms): 494 to 1,292 s each on 16 vCPUs (AMD EPYC, Intel Xeon)."]}